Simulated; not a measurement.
{"formula": "La4Cu6MgS10", "space_group": "P-1", "property": "band gap under pressure", "method": {"name": "r²SCAN, from cells of slightly less and more volume with the shape and atoms relaxed, at 0 K", "program": "dft", "known_error": "In our tests of r²SCAN on nine mostly stiff crystals without moments, the gap's dE/d ln V was on average 1.0 eV from the measured one and its dE/dP 7 meV per GPa, though a soft crystal's error per GPa can be many times that."}, "notes": ["The remaining notes are on the crystal's structure and ground state.", "r²SCAN puts Cu's and Ag's filled d levels too high, so such a compound's gap is typically 0.6 to 1.1 eV too narrow, and can close."], "caution": "Some of these results are doubtful; see the notes after them.", "values": {"gap_slope_with_pressure_meV_per_GPa": 1.0, "gap_slope_with_log_volume_eV": -0.08, "least_direct_gap_slope_with_log_volume_eV": -0.66, "hydrostatic_bulk_modulus_GPa": 78.1}, "structure": {"cell": {"a": 6.612, "b": 7.306, "c": 8.825, "alpha": 83.71, "beta": 74.27, "gamma": 90}, "sites": [["La", "2i", 0.2231, 0.4269, 0.672], ["La", "2i", 0.4409, 0.0902, 0.2529], ["Cu", "2i", 0.0577, 0.8399, 0.5503], ["Cu", "2i", 0.1666, 0.4044, 0.0735], ["Cu", "2i", 0.2795, 0.7014, 0.1556], ["Mg", "1a", 0, 0, 0], ["S", "2i", 0.0311, 0.9123, 0.2838], ["S", "2i", 0.18, 0.4067, 0.3317], ["S", "2i", 0.182, 0.6921, 0.919], ["S", "2i", 0.3697, 0.2049, 0.9259], ["S", "2i", 0.4104, 0.7707, 0.4996]], "relaxed_in": "r²SCAN", "starting_structure": "a guess, made by putting other elements into another crystal's structure, and relaxing or resizing it with learned potentials"}, "ground_state": {"method": "r²SCAN", "program": "dft", "energy_above_hull_meV_per_atom": 5, "band_gap_eV": 1.84, "magnetic_order": "none"}, "notes_on_the_results": {"notes": ["With 2% less and more volume (steps of 0.02 in ln V), and the shape and atoms relaxed, the pressure changes by +1.63 and −1.49 GPa, which is a bulk modulus of 78.1 GPa. Each 1% of volume changes a by 0.48%, b by 0.21% and c by 0.31%, and the angles too.", "The r²SCAN gap changes by +1 meV when squeezed and by −2 meV when stretched, so dE/d ln V is −0.08 eV and dE/dP is 1.0 meV per GPa.", "The least direct gap changes by +10 meV when squeezed and by −16 meV when stretched, so its dE/d ln V is −0.66 eV and its dE/dP is 8.5 meV per GPa. The two sides differ, so that slope is rough.", "A slope of under 1 eV in the volume is within the method's error, so even its sign is unsure."]}, "run_times": {"this_property": ["r²SCAN relaxation in a fixed cell, 11 runs (21 atoms, 96 k-points): from 36 s (3 steps) to 61 s (5 steps) on 16 vCPUs (AMD EPYC), summing to 9.0 min.", "r²SCAN single point with band energies, 3 runs (21 atoms, 30 k-points, bands at 51 k-points): 15 to 18 s each on 16 vCPUs (AMD EPYC), summing to 50 s.", "Together these used 2.6 vCPU-hours."]}}